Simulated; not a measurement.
{"formula": "CaAgBiS3", "space_group": "P2_1/m", "property": "refractive index and optical absorption", "method": {"name": "r²SCAN with spin–orbit coupling, by independent particles, with the shift that would give HSE06's gap without the coupling, and without excitons, local fields or phonons", "program": "dft", "known_error": "In our tests it missed 15 measured gaps of compounds of Tl, Pb or Bi by 0.4 eV on average, mostly too low, and eight refractive indices were 4% too high."}, "notes": ["Each transition is smeared by 0.1 eV, which limits how well an onset is placed.", "The remaining notes are on the crystal's structure and ground state.", "r²SCAN puts Cu's and Ag's filled d levels too high, so such a compound's gap is typically 0.6 to 1.1 eV too narrow, and can close.", "With spin–orbit coupling a gap in r²SCAN is usually too narrow, so it needn't be nearer the real one than the gap without."], "caution": "Some of these results are doubtful; see the notes after them.", "values": {"refractive_index_at_long_wavelengths": 2.96, "electronic_permittivity": 8.78, "refractive_index_at_589_nm": 3.56, "refractive_index_at_589_nm_by_polarisation": {"perpendicular to the bc plane": 3.37, "along b": 3.53, "along c": 3.76}, "birefringence_at_long_wavelengths": 0.129, "birefringence_at_589_nm": 0.392, "abbe_number": null, "onset_of_direct_absorption_at_1_per_μm_eV": 1.74, "onset_above_band_gap_eV": 0.49, "onset_of_direct_absorption_at_10_per_μm_eV": 2.27, "direct_absorption_at_589_nm_per_μm": 4.1, "efficiency_of_an_ideal_solar_cell_0.5_μm_thick_by_direct_absorption_percent": 20.6}, "structure": {"cell": {"a": 8.244, "b": 3.981, "c": 8.778, "beta": 102.09}, "sites": [["Ag", "2e", 0.0972, 0.25, 0.0843], ["Ca", "2e", 0.186, 0.25, 0.7346], ["Bi", "2e", 0.6709, 0.25, 0.6654], ["S", "2e", 0.0979, 0.25, 0.3795], ["S", "2e", 0.5812, 0.25, 0.3478], ["S", "2e", 0.754, 0.25, 0.0151]], "relaxed_in": "r²SCAN", "starting_structure": "a calculated one from the Alexandria database"}, "ground_state": {"method": "r²SCAN", "program": "dft", "energy_above_hull_meV_per_atom": 97, "magnetic_order": "none"}, "notes_on_the_results": {"notes": ["Every transition is moved up by 0.45 eV, which without the coupling would make the least direct gap 2.04 eV, as in HSE06. The coupling narrows r²SCAN's least direct gap by 0.74 eV, to 0.85 eV, which the shift makes 1.31 eV. It narrows r²SCAN's band gap by 0.74 eV, and the same change turns the 2.00 eV in HSE06 into 1.26 eV.", "Direct absorption that is under 1 per μm, but can still matter in a thick piece, begins at the least direct gap of 1.31 eV.", "Some polarisation reaches 1 per μm at 1.71 eV, and at 1.80 eV all of them do, a spread of 0.09 eV. The first polarisation lies along b and the last at 36° from c, 90° apart.", "Up to 8 eV, the mean ε₂, smoothed by 0.1 eV, has peaks of 9.1 at 3.1 eV and 11 at 4.3 eV.", "Light of 589 nm lies above the direct gap, so the index there is the real part of a complex one, which we haven't tested and which can change fast with the wavelength. The mean index rises by 0.1936 from 656 to 486 nm, for an Abbe number of 13.2, which doesn't count, since the crystal absorbs at or near those wavelengths.", "Sunlight (AM1.5G) offers 37.2 mA/cm² above the band gap of 1.26 eV, of which a film 500 nm thick on a mirror, with no reflection at its front, absorbs 23.5. With only the radiative loss of a perfect absorber with that gap, a film's efficiency would be 20.6%.", "Without the coupling, by the same functional and shift, absorption would reach 1 per μm at 2.51 eV, which is 0.51 eV above its band gap of 2.00 eV; the spread between polarisations would be 0.39 eV; at 589 nm the absorption would be 0.15 per μm and the index 3.18; a film's efficiency would be 12.3%."]}, "run_times": {"this_property": ["r²SCAN single point (12 atoms, 36 k-points): 10 s on 4 vCPUs (AMD EPYC).", "HSE06 single point with band energies (12 atoms, 48 k-points, bands at 2 k-points): 24 s on 16 vCPUs (AMD EPYC).", "r²SCAN+SOC single point with band energies (12 atoms, 36 k-points, with a search for the band edges over many further k-points): 15 s on 16 vCPUs (AMD EPYC).", "r²SCAN+SOC single point with independent-particle optics (12 atoms, 150 k-points, 1,200-point k-mesh for the optics, 250 bands): 8.7 min on 16 vCPUs (AMD EPYC).", "r²SCAN single point with independent-particle optics (12 atoms, 150 k-points, 1,200-point k-mesh for the optics, 125 bands): 56 s on 16 vCPUs (AMD EPYC).", "r²SCAN single point with independent-particle optics (12 atoms, 72 k-points, 125 bands, k·p interpolation between the k-points): 79 s on 4 vCPUs (AMD EPYC).", "Together these used 2.8 vCPU-hours."]}}